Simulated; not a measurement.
{"title": "HF breaking the Si–Ge dimer bond of (*Ge)₂(*GeF)SiF, on Si₀.₅Ge₀.₅(100)-(2×1), with one F on each dimer atom, at site 4", "sort": "cleavage of a dimer bond", "process": "chemical etching, by neutral molecules or atoms in a vacuum, with no ions, light or solvent", "equation": "(*Ge)₂(*GeF)SiF + HF(g) → (*Ge)₂SiF₂ + *GeHF", "notation": "A star marks an atom that is bound to the rest of the solid, a dot a dangling bond, and (g) one molecule or atom in the gas.", "surface": "Si₀.₅Ge₀.₅(100)-(2×1), with one F on each dimer atom. It was made from the H-ended face, with F in place of each H.", "molecules": ["HF, hydrogen fluoride"], "series": [{"series": "A molecule breaks one of a surface atom's bonds (the proton's relay: none; the surface: Si₀.₅Ge₀.₅(100)-(2×1), with one F on each dimer atom; the site: 4; the bond: to *GeF (a dimer bond); the atom's end groups: F; the atom's bonds to the solid: 3)", "what_changes": "the etchant", "here": "HF"}, {"series": "A molecule breaks one of a surface atom's bonds (the etchant: HF; the proton's relay: none; the surface: Si₀.₅Ge₀.₅(100)-(2×1), with one F on each dimer atom; the site: 4; the atom's end groups: F; the atom's bonds to the solid: 3; the kind of bond: one to the solid)", "what_changes": "the bond", "here": "to *GeF (a dimer bond)"}, {"series": "A molecule breaks one of a surface atom's bonds (the etchant: HF; the proton's relay: none; the atom's end groups: F; the atom's bonds to the solid: 3; the kind of bond: one to the solid)", "what_changes": "the surface and its site, and where an atom has unlike bonds the one that breaks", "here": "Si₀.₅Ge₀.₅(100)-(2×1), with one F on each dimer atom; site 4; (*Ge)₂(*GeF)SiF; bond to *GeF (a dimer bond)"}, {"series": "A molecule breaks one of a surface atom's bonds (the etchant: HF; the proton's relay: none; the surface: Si₀.₅Ge₀.₅(100)-(2×1), with one F on each dimer atom; the site: 4; the atom's end groups at first: F; the kind of bond: one to the solid; the earlier steps' gas: F₂)", "what_changes": "the number of earlier steps on that atom, and where an atom has unlike bonds the one that breaks", "here": "0, (*Ge)₂(*GeF)SiF, bond to *GeF (a dimer bond)"}, {"series": "A molecule breaks one of a surface atom's bonds (the etchant: HX; the proton's relay: none; the surface: Si₀.₅Ge₀.₅(100)-(2×1), with one X on each dimer atom; the site: atom 53, (*Ge)₂(*GeX)SiX; the bond: to *GeX (a dimer bond); the atom's end groups: X; the atom's bonds to the solid: 3)", "what_changes": "the halogen X", "here": "F"}], "method": {"slab": "The slab was cut from the bulk crystal, with 7 atomic layers and an H-capped back. The lowest 2 layers and their H are held. For this record DFT relaxed all but the 32 held atoms of the slab's 80 (Ge₂₈Si₂₈H₁₆F₈), in a periodic cell of 11.07 by 11.07 Å at 90° (1.22 nm²) that is 25 Å high.", "dft": "Plane-wave PAW DFT, with a cutoff of 570 eV (around which the plane waves fade out), a 2×2 mesh of k-points shifted from Γ by 0.5 and 0.5 of a step, Gaussian smearing of 0.01 eV and a dipole correction. Each gas is one molecule in a box, at the same cutoff. Structures were converged on r²SCAN+rVV10's own forces, to 0.03 eV/Å unless a doubt says otherwise, by our optimiser, in which a learned potential only chooses the next point. Each energy is then a single point with a search for lower electronic states, magnetic ones included. The values in HSE06-D3(BJ), rev-vdW-DF2, RPBE and ωB97M-V are such single points on r²SCAN+rVV10's structures, and not those methods' own minima or saddles. RPBE has no dispersion term, so can put a state that dispersion binds, as it does a large adsorbed molecule, far too high.", "search": "Paths were searched with the potential PET-MAD (PET-MAD-S 1.6, learned from r²SCAN without spin), with D3(BJ) added. From 1 choice of reacting atoms it relaxed 104 poses with the bonds half made, tried to climb from 11 of them to saddles, and drove the bonds from 10 other starts, and found 10 paths, repeats included. 2 of the lowest paths were then tried in DFT. Each saddle has a negative curvature in DFT, and was followed down on both sides. A lower path, or another reaction altogether, may exist. Any barrier between the gas and the path's start wasn't searched for in DFT. Beside those counts, a second search from 26 new starts, with another learned potential, offered DFT one further path. The lowest product was also sought by a second search, from new starts. DFT also relaxed an adsorbed form that an earlier search had met on this surface, for this step or another. That gave the adsorbed complex. ", "zero_point_terms": "They are harmonic, from the vibrations of 10 atoms at and around the reacting bonds, with all the others held.", "warnings": "The optimiser's points go through the program's interface for dynamics, which can warn of a trajectory's energy whenever the search jumps to an unrelated structure. A real change of electronic state at a given structure shows against its single point, and is then listed as a doubt."}, "known_errors": ["Where 17 saddles from the same search were set against experiments, mostly for small molecules on silicon and metals, r²SCAN+rVV10's energy from the gas was off by 0.38 eV on average (70% of their mean size), and too low in 16. Against seven measured activation energies of eliminations from silanes, halodisilanes and germanes in the gas, r²SCAN+rVV10 with zero-point terms was off by 0.18 eV on average (8%), and missed our mark on the changes between like reactions (0.28 eV off, or about 100% of their mean size). On those molecules ωB97M-V (7%) and CCSD(T) (5%) met our marks. The highest step of one atom's removal didn't predict the measured activation energies of eight whole etches of Si and SiO₂, and missed our mark. Three of those, all by halogens or their atoms, had a stage for which no path to a stable product was found, and the other five were off by 0.8 eV on average (about 80%).", "In a random 44 steps with a whole barrier, a harder search from another seed moved that by a mean 0.04 eV (3%), and lowered no highest saddle by over 0.05 eV, but in two it found only a barrier 0.3 or 0.5 eV (5 or 48%) higher. Of eight with a partial or stray path, it lowered one by 1.05 eV (75% of those barriers' mean). Of 11 with no barrier, it gave a saddle in one. ", "Energies are electronic ones, extrapolated to no smearing, with no zero-point, thermal or entropy terms and no spin–orbit coupling. They hold for this slab and coverage, and the slab's size wasn't varied for this case."], "doubts": ["The alloy is one random arrangement, with each layer half Ge and every dimer Si–Ge, whereas Ge gathers at a real face."], "reacting_bonds": {"mechanism_searched": "The reacting Si atom gains F, and the Ge atom from which it parts gains H.", "site_and_mechanism": "directly", "bonds_to_form": ["Si53–F81", "Ge50–H82"], "bonds_to_break": ["F81–H82", "Si53–Ge50"]}, "outcome": "Two saddles were found on the path. On the way other bonds change, and later change back (in intermediate 1, F74–H82 formed; in intermediate 2, Ge50–F74 parted). A proton is held on the way by the surface's own F, so the surface helps this path as a base or a relay would. The Si–Ge bond parts before saddle 2, as the proton makes a new HF with a Ge atom's F. That saddle, which sets the barrier, is this HF's splitting on Ge. In intermediate 2 that HF is whole and only hydrogen-bonded, so it can leave instead, having moved an F from Ge to Si. ", "values": [{"quantity": "barrier, with further reactions", "definition": "The energy of saddle 2 less that of intermediate 2. It's the path's largest rise from a minimum to a later saddle. The barrier counts from intermediate 2, in which other bonds have already changed, and so is that of the way on from there. It isn't that of the equation as written, since other bonds have changed too (in intermediate 2, F74–H82 formed, and Ge50–F74 parted).", "eV": {"r²SCAN+rVV10": 1.08, "HSE06-D3(BJ)": 1.34, "rev-vdW-DF2": 1.14, "RPBE": 1.19, "ωB97M-V": 1.35}, "agreement": "The slab's 4 methods with dispersion span 0.27 eV, or 25% of r²SCAN+rVV10's value.", "zero_point_term_to_add_eV": {"r²SCAN+rVV10": -0.15}}, {"quantity": "saddle's energy from the gas", "definition": "The energy of saddle 2 less that of the reactants apart. It's negative where the saddle lies below the gas's level.", "eV": {"r²SCAN+rVV10": 0.42, "HSE06-D3(BJ)": 0.76, "rev-vdW-DF2": 0.4, "RPBE": 1.01, "ωB97M-V": 0.51}, "agreement": "The slab's 4 methods with dispersion agree on the sign, and span 0.36 eV, or 86% of r²SCAN+rVV10's value. RPBE, without dispersion, has the same sign as r²SCAN+rVV10.", "zero_point_term_to_add_eV": {"r²SCAN+rVV10": -0.07}}, {"quantity": "reverse barrier", "definition": "The energy of saddle 2 less that of the path's end. It's the largest such rise on the way back from the path's end.", "eV": {"r²SCAN+rVV10": 2.16, "HSE06-D3(BJ)": 2.22, "rev-vdW-DF2": 1.88, "RPBE": 1.93, "ωB97M-V": 2.32}, "agreement": "The slab's 4 methods with dispersion span 0.44 eV, or 20% of r²SCAN+rVV10's value.", "zero_point_term_to_add_eV": {"r²SCAN+rVV10": -0.1}}, {"quantity": "adsorption energy", "definition": "The energy of the adsorbed complex less that of the reactants apart. It's negative where the gas binds, before it reacts. Only places near the reacting sites were searched.", "eV": {"r²SCAN+rVV10": -0.58, "HSE06-D3(BJ)": -0.47, "rev-vdW-DF2": -0.49, "RPBE": -0.12, "ωB97M-V": -0.57}, "agreement": "The slab's 4 methods with dispersion agree on the sign, and span 0.11 eV, or 19% of r²SCAN+rVV10's value. RPBE, without dispersion, has the same sign as r²SCAN+rVV10.", "zero_point_term_to_add_eV": {"r²SCAN+rVV10": 0.07}}, {"quantity": "reaction energy", "definition": "The energy of the path's end less that of the reactants apart. It's negative where the step releases energy. The product is the minimum in which this path ends, and may not be the lowest.", "eV": {"r²SCAN+rVV10": -1.74, "HSE06-D3(BJ)": -1.46, "rev-vdW-DF2": -1.49, "RPBE": -0.92, "ωB97M-V": -1.81}, "agreement": "The slab's 4 methods with dispersion agree on the sign, and span 0.35 eV, or 20% of r²SCAN+rVV10's value. RPBE, without dispersion, has the same sign as r²SCAN+rVV10.", "zero_point_term_to_add_eV": {"r²SCAN+rVV10": 0.03}}], "rate_constants": {"about": "log₁₀ of rates in s⁻¹ over one saddle at one site, by harmonic transition-state theory. Each takes its method's energies, and r²SCAN+rVV10's quantum vibrations of the atoms that the zero-point terms cover, with those under 50 cm⁻¹ raised to that. The spread is that of the methods with dispersion. It isn't the whole error, since tunnelling, other paths, anharmonic motion and the other atoms' entropy are left out. None is given where a barrier is too low for the theory, or from a molecule that the method binds by under 3kT. They haven't been checked against measurements, and aren't rates of growth or etching.", "tables": [{"of": "Backwards from the path's end over saddle 2.", "rates": [{"celsius": 25, "log10_per_second": {"r²SCAN+rVV10": -21.8, "HSE06-D3(BJ)": -22.9, "rev-vdW-DF2": -17.2, "RPBE": -17.9, "ωB97M-V": -24.6}, "spread_in_decades": 7.4}, {"celsius": 250, "log10_per_second": {"r²SCAN+rVV10": -6.6, "HSE06-D3(BJ)": -7.2, "rev-vdW-DF2": -3.9, "RPBE": -4.4, "ωB97M-V": -8.2}, "spread_in_decades": 4.3}, {"celsius": 600, "log10_per_second": {"r²SCAN+rVV10": 1.6, "HSE06-D3(BJ)": 1.2, "rev-vdW-DF2": 3.2, "RPBE": 2.9, "ωB97M-V": 0.6}, "spread_in_decades": 2.6}]}]}, "notes": ["Where two minima follow each other on the path, the saddle between them wasn't located. They can differ in conformation or in bonding.", "No saddle was located between intermediate 1 and intermediate 2. But a chain of 35 DFT points joins them, in steps of at most 0.45 Å for an atom and 0.15 Å for a bond, and in r²SCAN+rVV10 its top lies at +0.20 eV, against +0.42 eV for saddle 2.", "A separate search over sites and conformers found no product of this equation alone that lies more than 0.05 eV below this path's."], "states": {"about": "All of these are r²SCAN+rVV10's, unless a key names another method. An atom's number is its place in the cell, and a bonded neighbour is any atom within about 1.3 times the sum of the covalent radii, which at a saddle can be a mere contact. Energies count from the surface before the step, with any arriving gas far away. An imaginary wavenumber is from DFT's curvature along a direction that the optimiser's model gave, so its size is a lower limit. Stiff vibrations are the harmonic ones above 1300 cm⁻¹, of the atoms around the reacting bonds alone. Bader's charges are left out where their basins were doubtful, and on a slab with covalent bonds between like atoms, where their signs can mislead. Löwdin's are on another scale, and are too positive by the electrons that their orbitals miss, as their mean shows. A slab's gap and edges are those of the whole thin slab at its k-points, surface states and underside included, so they aren't the material's own. Those points omit Γ, so they can overstate even the slab's gap, and serve only to compare states. Where a molecule has no bound empty level, its LUMO is a state of its box. The dipole is the whole cell's, and is positive where its positive end is on top.", "in_order": [{"state": "the surface before the step", "is": "a minimum", "lengths_Å": {"Si53–Ge50": 2.46}, "bonded_neighbours_Å": {"Ge50": "F74 1.74, Si47 2.40, Si42 2.41, Si53 2.46", "Si53": "F77 1.59, Ge46 2.38, Ge45 2.39, Ge50 2.46"}, "loewdin_charges_e": {"Ge50": 0.53, "Si53": 0.78, "mean of all atoms": 0.04}, "gap_eV": {"r²SCAN+rVV10": 1.4, "HSE06-D3(BJ)": 1.82}, "band_edges_from_the_vacuum_eV": {"r²SCAN+rVV10": {"highest_filled": -7.02, "lowest_empty": -5.61}, "HSE06-D3(BJ)": {"highest_filled": -7.36, "lowest_empty": -5.54}}, "dipole_e_Å": -1.38}, {"state": "the arriving gas", "is": "a molecule of HF", "lengths_Å": {"F81–H82": 0.92}, "stiff_vibrations_per_cm": [4095], "bonded_neighbours_Å": {"F81": "H82 0.92", "H82": "F81 0.92"}, "loewdin_charges_e": {"F81": -0.46, "H82": 0.53, "mean of all atoms": 0.04}, "homo_lumo_gap_eV": {"r²SCAN+rVV10": 9.73, "HSE06-D3(BJ)": 10.74}}, {"state": "the adsorbed complex", "is": "a minimum off the path, the lowest that was found with the gas whole, which may lie at another site", "energy_eV": -0.58, "lengths_Å": {"F81–H82": 0.95, "H82–F74": 1.66, "F81–Si42": 2.98}, "stiff_vibrations_per_cm": [3575], "bonded_neighbours_Å": {"Si42": "Si49 2.35, Si37 2.36, Si34 2.37, Ge50 2.40", "F74": "Ge50 1.79", "F81": "H82 0.95", "H82": "F81 0.95"}, "loewdin_charges_e": {"Si42": 0.01, "F74": -0.46, "F81": -0.46, "H82": 0.49, "mean of all atoms": 0.04}, "gap_eV": {"r²SCAN+rVV10": 1.4, "HSE06-D3(BJ)": 1.82}, "dipole_e_Å": -1.27}, {"state": "the path's start", "is": "a minimum", "energy_eV": -0.47, "lengths_Å": {"Si53–F81": 3.09, "Ge50–H82": 2.66, "F81–H82": 0.94, "Si53–Ge50": 2.46}}, {"state": "saddle 1", "is": "a saddle", "energy_eV": 0.08, "lengths_Å": {"Si53–F81": 2.05, "Ge50–H82": 2.39, "F81–H82": 1.01, "Si53–Ge50": 2.56}, "angles_deg": {"H82–F81–Si53": 111, "Ge50–Si53–F81": 77, "F81–H82–Ge50": 110, "Si53–Ge50–H82": 63}, "imaginary_wavenumber_per_cm": 118, "stiff_vibrations_per_cm": [2429], "bonded_neighbours_Å": {"Ge50": "F74 1.86, Si47 2.40, Si42 2.40, Si53 2.56", "Si53": "F77 1.61, F81 2.05, Ge46 2.38, Ge45 2.39, Ge50 2.56", "F81": "H82 1.01, Si53 2.05", "H82": "F81 1.01"}, "loewdin_charges_e": {"Ge50": 0.38, "Si53": 0.91, "F81": -0.39, "H82": 0.48, "mean of all atoms": 0.04}, "gap_eV": {"r²SCAN+rVV10": 1.37, "HSE06-D3(BJ)": 1.79}, "dipole_e_Å": -1.16}, {"state": "intermediate 1", "is": "a minimum", "energy_eV": -0.3, "lengths_Å": {"Si53–F81": 1.63, "Ge50–H82": 2.57, "F81–H82": 1.75, "Si53–Ge50": 2.92}, "other_bonds_since_the_reactants": "F74–H82 formed"}, {"state": "intermediate 2", "is": "a minimum", "energy_eV": -0.66, "lengths_Å": {"Si53–F81": 1.63, "Ge50–H82": 3.99, "F81–H82": 5.79, "Si53–Ge50": 3.87}, "stiff_vibrations_per_cm": [3471], "bonded_neighbours_Å": {"Ge50": "Si42 2.49, Si47 2.49", "Si53": "F77 1.58, F81 1.63, Ge46 2.36, Ge45 2.36", "F81": "Si53 1.63", "H82": "F74 0.95"}, "loewdin_charges_e": {"Ge50": 0.26, "Si53": 1.27, "F81": -0.44, "H82": 0.49, "mean of all atoms": 0.04}, "gap_eV": {"r²SCAN+rVV10": 1.26, "HSE06-D3(BJ)": 1.73}, "dipole_e_Å": -1.02, "other_bonds_since_the_reactants": "F74–H82 formed, and Ge50–F74 parted"}, {"state": "saddle 2", "is": "a saddle", "energy_eV": 0.42, "lengths_Å": {"Si53–F81": 1.63, "Ge50–H82": 1.66, "F81–H82": 3.65, "Si53–Ge50": 3.76}, "angles_deg": {"H82–F81–Si53": 157, "Ge50–Si53–F81": 27, "F81–H82–Ge50": 33, "Si53–Ge50–H82": 143}, "imaginary_wavenumber_per_cm": 1221, "stiff_vibrations_per_cm": [1670], "bonded_neighbours_Å": {"Ge50": "H82 1.66, F74 2.23, Si47 2.42, Si42 2.42", "Si53": "F77 1.58, F81 1.63, Ge46 2.36, Ge45 2.36", "F81": "Si53 1.63", "H82": "F74 1.26, Ge50 1.66"}, "loewdin_charges_e": {"Ge50": 0.31, "Si53": 1.27, "F81": -0.44, "H82": 0.27, "mean of all atoms": 0.04}, "gap_eV": {"r²SCAN+rVV10": 1.43, "HSE06-D3(BJ)": 1.85}, "dipole_e_Å": -1.14, "other_bonds_since_the_reactants": "F74–H82 formed"}, {"state": "the path's end", "is": "a minimum", "energy_eV": -1.74, "lengths_Å": {"Si53–F81": 1.59, "Ge50–H82": 1.52, "F81–H82": 2.52, "Si53–Ge50": 4.11}, "stiff_vibrations_per_cm": [2158], "bonded_neighbours_Å": {"Ge50": "H82 1.52, F74 1.78, Si47 2.40, Si42 2.40", "Si53": "F77 1.59, F81 1.59, Ge46 2.36, Ge45 2.37", "F81": "Si53 1.59", "H82": "Ge50 1.52"}, "loewdin_charges_e": {"Ge50": 0.63, "Si53": 1.3, "F81": -0.46, "H82": 0.02, "mean of all atoms": 0.04}, "gap_eV": {"r²SCAN+rVV10": 1.42, "HSE06-D3(BJ)": 1.85}, "dipole_e_Å": -1.17}]}, "structures": {"about": "Positions in Å of the reacting groups and the atoms that hold them, with the vacuum along +z. The minima and saddles are r²SCAN+rVV10's. The slab is periodic in its plane, so two bonded atoms may be printed a cell apart.", "the path's start": "Si42 6.96 6.84 13.85; Ge45 9.65 4.21 13.89; Ge46 12.38 6.95 13.92; Si47 9.77 9.67 13.91; Ge50 8.84 7.77 15.03; Si53 10.57 6.03 15.14; F74 8.35 8.14 16.71; F77 11.00 5.67 16.63; F81 8.21 5.65 17.10; H82 8.16 6.56 17.30", "saddle 1": "Si42 6.95 6.85 13.84; Ge45 9.66 4.24 13.84; Ge46 12.36 6.96 13.93; Si47 9.77 9.65 13.92; Ge50 8.92 7.66 14.96; Si53 10.72 5.85 15.26; F74 8.57 7.94 16.76; F77 11.67 4.86 16.10; F81 10.19 6.32 17.19; H82 9.47 7.03 17.20", "saddle 2": "Si42 6.99 6.87 13.84; Ge45 9.65 4.16 13.81; Ge46 12.42 6.97 13.90; Si47 9.74 9.62 13.92; Ge50 8.31 8.26 15.32; Si53 10.96 5.60 15.16; F74 6.72 9.81 15.55; F77 11.74 4.80 16.27; F81 9.93 6.57 15.97; H82 7.37 9.13 16.38", "the path's end": "Si42 6.95 6.85 13.84; Ge45 9.66 4.17 13.82; Ge46 12.41 6.96 13.91; Si47 9.76 9.66 13.92; Ge50 8.18 8.40 15.20; Si53 11.08 5.48 15.18; F74 6.91 9.64 15.36; F77 12.05 4.50 15.97; F81 10.21 6.27 16.25; H82 8.48 8.05 16.66"}, "run_times": ["r²SCAN+rVV10 relaxation, with the learned potential PET-MAD choosing the steps, 9 runs (80 to 82 atoms): 42 to 166 s each on 16 vCPUs (AMD EPYC, AMD EPYC 9755, Intel Xeon, Intel Xeon Platinum 8488C).", "r²SCAN+rVV10 single point, with a search for lower electronic states, 16 runs (80 to 82 atoms): 64 to 344 s each on 16 vCPUs (AMD EPYC, AMD EPYC 9755, Intel Xeon, Intel Xeon 6975P-C).", "search for the step's paths with the learned potential PET-MAD and D3(BJ) (82 atoms): 1,567 s on 16 vCPUs (Intel Xeon).", "starts for a second search with the learned potential PET-MAD and D3(BJ) (82 atoms): 169 s on 8 vCPUs (Intel Xeon).", "searches for saddles and their ends with a learned potential, and not DFT (82 atoms): 44 s on one shared H100.", "single points on a second search's paths with the learned potential PET-MAD and D3(BJ) (82 atoms): 24 s on 4 vCPUs (Intel Xeon).", "r²SCAN+rVV10 relaxation of a molecule in the DFT code, with the learned potential PET-MAD choosing the steps (2 atoms): 11 s on 8 vCPUs (AMD EPYC).", "r²SCAN+rVV10 single point of a molecule in the DFT code, with a search for lower electronic states (2 atoms): 17 s on 8 vCPUs (AMD EPYC).", "r²SCAN+rVV10 search for saddles and their ends in the DFT code, with the learned potential PET-MAD choosing the steps (82 atoms): 833 s on 16 vCPUs (AMD EPYC).", "search for the lowest product with the learned potential PET-MAD and D3(BJ) (82 atoms): 289 s on 16 vCPUs (AMD EPYC).", "first guesses at the step's saddles with the learned potential PET-MAD and D3(BJ) (82 atoms): 322 s on 16 vCPUs (AMD EPYC).", "relaxations with a learned potential, and not DFT (82 atoms): 37 s on one shared H100.", "checks of the proposed structures with the learned potential PET-MAD and D3(BJ) (82 atoms): 25 s on 8 vCPUs (AMD EPYC).", "rev-vdW-DF2 single point of a molecule in the DFT code, with a search for lower electronic states (2 atoms): 9 s on 8 vCPUs (AMD EPYC).", "RPBE single point of a molecule in the DFT code, with a search for lower electronic states (2 atoms): 6 s on 8 vCPUs (AMD EPYC).", "HSE06-D3(BJ) single point of a molecule in the DFT code, with a search for lower electronic states (2 atoms): 12 s on 8 vCPUs (AMD EPYC).", "ωB97M-V single point of a molecule in the DFT code, with a search for lower electronic states (2 atoms): 30 s on 8 vCPUs (AMD EPYC).", "rev-vdW-DF2 single point, with a search for lower electronic states (80 atoms): 61 s on 16 vCPUs (AMD EPYC).", "RPBE single point, with a search for lower electronic states (80 atoms): 67 s on 16 vCPUs (AMD EPYC).", "HSE06-D3(BJ) single point, with a search for lower electronic states (80 atoms): 24 s on one H200.", "ωB97M-V single point, with a search for lower electronic states (80 atoms): 57 s on one H200.", "rev-vdW-DF2 single points on 3 structures in the DFT code, with a search for lower electronic states (82 atoms): 412 s on 16 vCPUs (AMD EPYC 9755).", "RPBE single points on 3 structures in the DFT code, with a search for lower electronic states (82 atoms): 297 s on 16 vCPUs (AMD EPYC 9755).", "HSE06-D3(BJ) single points on 3 structures in the DFT code, with a search for lower electronic states (82 atoms): 107 s on one H100.", "ωB97M-V single points on 3 structures in the DFT code, with a search for lower electronic states (82 atoms): 180 s on one H100.", "r²SCAN+rVV10 force constants by finite differences in the DFT code, 7 runs (80 to 82 atoms): 453 to 1,689 s each on 16 vCPUs (AMD EPYC, AMD EPYC 9755, Intel Xeon, Intel Xeon Platinum 8375C).", "r²SCAN+rVV10 force constants by finite differences in the DFT code (2 atoms): 25 s on 8 vCPUs (AMD EPYC).", "r²SCAN+rVV10 search for a saddle and its ends in the DFT code, with the learned potential PET-MAD choosing the steps, 2 runs (82 atoms): 1,140 to 1,852 s each on 16 vCPUs (Intel Xeon 6975P-C, Intel Xeon Platinum 8375C).", "r²SCAN+rVV10 chain of points between two minima in the DFT code, with the learned potential PET-MAD choosing the steps (82 atoms): 1,450 s on 16 vCPUs (Intel Xeon 6975P-C).", "rev-vdW-DF2 single points on 5 structures in the DFT code, with a search for lower electronic states (82 atoms): 594 s on 16 vCPUs (AMD EPYC 9755).", "RPBE single points on 5 structures in the DFT code, with a search for lower electronic states (82 atoms): 537 s on 16 vCPUs (AMD EPYC 9755).", "HSE06-D3(BJ) single points on 5 structures in the DFT code, with a search for lower electronic states (82 atoms): 95 s on one H100.", "ωB97M-V single points on 5 structures in the DFT code, with a search for lower electronic states (82 atoms): 300 s on one H100."]}